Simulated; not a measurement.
{"material": "amorphous SiO₂/largely crystalline HfO₂ with an oxide layer of 75% Ba and 25% B", "family": "dipole layers between amorphous silica and largely crystalline hafnia", "design": {"dopant": "B", "codopant": "Ba", "share": 75}, "added_cations_1e14_per_cm2": {"B": 1.81, "Ba": 5.44}, "method": "Learned potentials made this structure. NEP89 quenched the two films, and PET-MAD relaxed them, and then, with every mass set to 25 u, melted the middle of the stack at 5000 K, held it at 3200 K for 4.5 ps, cooled it to 1400 K in 9 ps and then to 100 K, and relaxed it. r²SCAN at 500 eV (PAW, Γ point, dipole correction) then relaxed it for up to 12 steps, towards 0.12 eV/Å. Atoms tagged 0 stayed where the potentials put them, and those tagged 2 moved as one body. The undoped stacks' and crystalline oxides' values were calculated beforehand in the DFT code, with the same PAW files. A threshold shift is the vacuum step of a blank, which is the same stack with a layer of HfO₂, less this stack's.", "check_against_measurements": "This method missed its check: for six elements, differences between mean shifts were 0.32 V off, where 0.25 was allowed and predicting no change gives 0.44. That supports a large change's direction, and not its size. The other quantities are unchecked. No measured shift was compared for B. No measured shift was compared for Ba.", "limits": "There is no silicon channel, gate metal or fixed charge, and the layer was put at the interface by hand. The potentials have no explicit long-range electrostatics. PET-MAD's energies favour large dipoles more than r²SCAN's do, so it probably exaggerates differences between layers. The slab's free faces can set its gap. The melt's height is fixed by an assumed volume for each oxide, which the added thickness mostly repeats.", "note": "This is one small glass. Its step scatters from glass to glass by 0.6 to 1.2 V, depending on the layer, so only the mean of many is a prediction. A state's shares are as the DFT code divides it among the atoms, and another division would give other shares.", "zero_of_the_shifts": "The blank only adds HfO₂ to HfO₂, which should shift nothing, yet its vacuum step lies 0.26 ± 0.05 V from that of the stack with no layer, for an unknown cause. So the zero of these shifts is unsure by about that much, and those from the blank were mostly more negative than the measured ones.", "threshold_shift_of_all_cells_V": {"mean": -1.201, "standard_error": 0.093, "cells": 127, "mean_from_the_stack_with_no_layer": -0.94}, "r2SCAN": {"vacuum_step_hafnia_less_silica_eV": -0.001, "slab_gap_eV": 3.906, "highest_filled_state_shares": {"O": 0.95, "Si": 0.03, "Hf": 0.0, "Ba": 0.02, "B": 0.0}, "lowest_empty_state_shares": {"O": 0.66, "Si": 0.2, "Hf": 0.02, "Ba": 0.09, "B": 0.03}, "threshold_shift_V": -1.524, "largest_force_left_eV_per_angstrom": 1.512, "dopants": {"B": {"effective_coordination_number": 2.49, "oxygen_bond_angstrom": 1.34, "share_of_its_oxygens_on_Si": 0.0, "share_of_its_oxygens_on_Hf": 0.6}, "Ba": {"effective_coordination_number": 5.75, "oxygen_bond_angstrom": 2.735, "share_of_its_oxygens_on_Si": 0.52, "share_of_its_oxygens_on_Hf": 0.48}}, "Si_O_Si_bridges": 42, "oxygens_on_one_Si": 11, "O_O_bonds": 0}, "structure_from_the_learned_potentials": {"cell_angstrom": [10.5, 10.5, 30.0], "elements": "O Si Si O O O Si O O O O Si O Si Si O Si Si O O O Si Si O O O O O O O O O Si O O O Si Si O O O Si O O O O Si O Si O Si O O O O Si O O Si Si O O Si Si O O Si O Si O O O Hf O O Hf O O Hf O O O Hf Hf Hf O O Hf O O Hf O O Hf O O O Hf O O O O O O Hf Hf O O O O O O O O O O O Hf Hf O O O O O O Hf Hf O O Hf O O Hf Hf Hf O O O O Hf O Hf Hf Hf Ba O Ba O O O Ba O B O O Ba O O B Ba Ba", "tags": "11011110011110101111101110110111100101000000001100000110011111001001000012212211222112212211122211111112211121121222122111212212221122222111122111111111111111111", "positions_angstrom": [[1.673, 2.561, 9.67], [1.903, 8.144, 9.623], [0.545, 3.571, 9.083], [0.845, 2.576, 12.202], [10.209, 4.044, 10.398], [7.83, 7.256, 14.561], [4.274, 3.574, 12.89], [4.433, 6.752, 5.496], [5.133, 9.379, 5.992], [6.708, 8.852, 9.502], [4.862, 5.514, 9.735], [8.719, 6.373, 13.565], [9.617, 5.293, 14.306], [8.955, 9.348, 7.132], [5.634, 6.416, 17.19], [5.259, 4.156, 5.552], [10.281, 8.596, 11.873], [7.641, 8.151, 10.665], [0.424, 9.639, 12.826], [7.059, 4.182, 10.244], [8.505, 3.026, 12.155], [8.358, 6.497, 8.386], [3.645, 10.075, 11.351], [4.016, 4.973, 13.581], [3.379, 3.387, 11.501], [4.256, 7.725, 7.933], [8.464, 6.891, 9.987], [9.531, 7.326, 12.477], [6.817, 6.023, 8.31], [3.95, 2.296, 13.817], [8.967, 9.347, 10.844], [6.984, 7.341, 17.187], [6.098, 10.35, 9.557], [9.848, 2.943, 8.108], [9.446, 10.3, 8.346], [3.93, 9.578, 12.835], [4.066, 5.213, 5.93], [2.178, 2.374, 11.198], [5.896, 3.523, 7.962], [5.955, 1.586, 6.037], [10.474, 4.151, 5.819], [6.244, 3.152, 6.416], [1.408, 8.662, 8.169], [2.59, 8.597, 5.929], [10.284, 9.016, 6.207], [8.441, 7.936, 7.706], [7.264, 4.102, 11.858], [9.811, 1.368, 10.564], [6.064, 0.06, 6.65], [7.864, 3.404, 6.23], [1.165, 8.214, 6.636], [2.559, 4.74, 5.482], [1.379, 4.453, 7.985], [7.418, 0.768, 9.875], [2.614, 0.842, 11.445], [1.242, 4.994, 6.434], [0.971, 6.608, 6.465], [2.5, 6.638, 9.503], [9.917, 2.773, 11.407], [8.954, 0.241, 9.83], [5.062, 0.17, 10.751], [5.912, 3.39, 12.455], [9.262, 3.897, 6.894], [3.867, 6.323, 8.723], [3.076, 9.07, 10.235], [5.434, 0.229, 8.15], [4.122, 8.143, 6.335], [0.682, 8.076, 10.638], [6.134, 4.733, 9.023], [9.126, 5.378, 7.536], [7.634, 10.082, 6.493], [3.843, 5.244, 7.529], [3.85, 2.15, 19.087], [5.559, 7.644, 22.701], [5.558, 10.367, 22.508], [0.279, 7.495, 19.31], [9.058, 7.643, 22.7], [7.31, 5.157, 24.462], [9.059, 4.776, 20.369], [9.022, 3.416, 18.748], [9.061, 10.366, 22.508], [0.308, 2.716, 24.512], [9.058, 3.864, 24.089], [0.347, 2.256, 19.054], [7.279, 2.196, 19.096], [3.808, 5.158, 24.463], [9.056, 2.392, 22.7], [3.616, 7.545, 19.119], [3.808, 7.966, 24.514], [7.308, 2.716, 24.518], [9.057, 10.156, 20.366], [0.269, 8.978, 20.688], [0.29, 6.242, 20.879], [9.06, 9.113, 24.091], [0.309, 7.965, 24.514], [0.309, 10.408, 24.465], [9.069, 8.664, 18.779], [2.098, 4.798, 20.326], [5.772, 5.917, 18.78], [5.73, 5.262, 16.098], [5.551, 3.325, 18.956], [7.371, 8.993, 20.659], [1.928, 6.184, 18.853], [0.307, 5.158, 24.463], [2.059, 3.863, 24.089], [7.366, 7.484, 19.276], [3.825, 6.233, 20.727], [9.114, 6.152, 18.86], [7.308, 10.406, 24.465], [3.778, 0.985, 20.829], [3.78, 3.673, 20.622], [9.06, 5.117, 22.505], [5.589, 0.77, 18.965], [2.059, 10.366, 22.508], [5.559, 5.118, 22.506], [5.559, 2.392, 22.702], [7.387, 1.011, 20.829], [5.559, 3.864, 24.089], [7.308, 6.528, 22.989], [2.019, 0.948, 18.846], [0.343, 3.708, 20.505], [7.32, 6.216, 20.858], [2.059, 2.392, 22.7], [9.646, 0.787, 15.297], [3.809, 2.716, 24.515], [3.808, 1.277, 22.991], [5.558, 4.723, 20.423], [7.309, 7.965, 24.516], [2.058, 5.117, 22.506], [2.059, 9.113, 24.09], [6.867, 2.005, 17.022], [5.683, 0.465, 15.682], [0.308, 6.528, 22.988], [5.559, 9.114, 24.091], [0.307, 1.277, 22.99], [2.058, 7.644, 22.698], [3.808, 10.407, 24.466], [0.273, 1.042, 20.788], [5.526, 8.454, 19.07], [2.014, 10.138, 20.369], [9.082, 0.886, 18.739], [7.308, 1.278, 22.991], [3.808, 6.528, 22.988], [5.518, 9.989, 20.442], [6.143, 0.756, 13.278], [0.318, 2.433, 16.792], [2.047, 0.438, 14.16], [6.832, 8.221, 11.991], [1.934, 8.679, 18.807], [3.688, 8.984, 20.618], [8.378, 4.854, 16.412], [7.341, 3.694, 20.627], [10.162, 1.617, 16.079], [2.156, 3.439, 18.688], [7.572, 5.494, 12.59], [3.316, 4.247, 16.075], [4.153, 7.081, 17.136], [4.369, 2.038, 16.983], [5.612, 1.509, 16.582], [7.83, 9.749, 16.57], [5.398, 7.107, 13.735]]}, "structure_after_r2SCAN": {"cell_angstrom": [10.5, 10.5, 30.0], "elements": "O Si Si O O O Si O O O O Si O Si Si O Si Si O O O Si Si O O O O O O O O O Si O O O Si Si O O O Si O O O O Si O Si O Si O O O O Si O O Si Si O O Si Si O O Si O Si O O O Hf O O Hf O O Hf O O O Hf Hf Hf O O Hf O O Hf O O Hf O O O Hf O O O O O O Hf Hf O O O O O O O O O O O Hf Hf O O O O O O Hf Hf O O Hf O O Hf Hf Hf O O O O Hf O Hf Hf Hf Ba O Ba O O O Ba O B O O Ba O O B Ba Ba", "tags": "11011110011110101111101110110111100101000000001100000110011111001001000012212211222112212211122211111112211121121222122111212212221122222111122111111111111111111", "positions_angstrom": [[1.665, 2.558, 9.692], [1.87, 8.12, 9.627], [0.545, 3.571, 9.083], [0.867, 2.604, 12.198], [10.204, 4.061, 10.382], [7.502, 7.325, 14.389], [4.369, 3.321, 12.888], [4.433, 6.752, 5.496], [5.133, 9.379, 5.992], [6.771, 8.876, 9.459], [4.867, 5.523, 9.734], [8.545, 6.416, 13.567], [9.46, 5.429, 14.411], [8.955, 9.348, 7.132], [5.818, 5.399, 16.871], [5.259, 4.156, 5.552], [10.344, 8.574, 11.941], [7.677, 8.169, 10.656], [0.631, 9.536, 12.874], [7.057, 4.158, 10.236], [8.562, 3.042, 12.17], [8.358, 6.497, 8.386], [3.629, 10.03, 11.316], [4.024, 4.678, 13.628], [3.464, 3.221, 11.499], [4.256, 7.725, 7.933], [8.482, 6.894, 9.983], [9.422, 7.39, 12.526], [6.817, 6.023, 8.31], [4.109, 1.989, 13.758], [9.0, 9.368, 10.867], [7.238, 6.18, 16.941], [6.112, 10.351, 9.554], [9.848, 2.943, 8.108], [9.446, 10.3, 8.346], [3.981, 9.379, 12.717], [4.066, 5.213, 5.93], [2.188, 2.292, 11.222], [5.896, 3.523, 7.962], [5.955, 1.586, 6.037], [10.474, 4.151, 5.819], [6.244, 3.152, 6.416], [1.408, 8.662, 8.169], [2.59, 8.597, 5.929], [10.284, 9.016, 6.207], [8.441, 7.936, 7.706], [7.269, 4.041, 11.85], [9.824, 1.374, 10.566], [6.064, 0.06, 6.65], [7.864, 3.404, 6.23], [1.165, 8.214, 6.636], [2.559, 4.74, 5.482], [1.379, 4.453, 7.985], [7.427, 0.777, 9.888], [2.577, 0.753, 11.465], [1.242, 4.994, 6.434], [0.971, 6.608, 6.465], [2.495, 6.623, 9.496], [9.957, 2.787, 11.398], [8.967, 0.242, 9.84], [5.054, 0.147, 10.732], [5.992, 3.223, 12.439], [9.262, 3.897, 6.894], [3.867, 6.323, 8.723], [3.053, 9.062, 10.174], [5.434, 0.229, 8.15], [4.122, 8.143, 6.335], [0.656, 8.004, 10.652], [6.134, 4.733, 9.023], [9.126, 5.378, 7.536], [7.634, 10.082, 6.493], [3.843, 5.244, 7.529], [3.922, 1.169, 18.809], [5.694, 6.603, 22.384], [5.692, 9.327, 22.191], [0.472, 6.493, 18.985], [9.193, 6.603, 22.383], [7.445, 4.117, 24.146], [9.182, 3.745, 20.046], [9.128, 2.41, 18.399], [9.196, 9.326, 22.191], [0.442, 1.676, 24.196], [9.193, 2.824, 23.772], [0.448, 1.227, 18.758], [7.348, 1.205, 18.758], [3.942, 4.118, 24.146], [9.191, 1.352, 22.383], [3.885, 6.517, 18.81], [3.942, 6.926, 24.198], [7.443, 1.675, 24.201], [9.212, 9.14, 20.046], [0.447, 7.954, 20.37], [0.478, 5.219, 20.539], [9.194, 8.073, 23.774], [0.444, 6.925, 24.197], [0.444, 9.368, 24.148], [9.252, 7.649, 18.503], [2.201, 3.806, 20.02], [5.654, 5.003, 18.487], [5.942, 4.145, 15.93], [5.64, 2.357, 18.637], [7.538, 7.971, 20.379], [2.163, 5.155, 18.489], [0.442, 4.118, 24.146], [2.194, 2.823, 23.772], [7.576, 6.49, 18.983], [3.945, 5.226, 20.46], [9.294, 5.127, 18.554], [7.443, 9.366, 24.148], [3.922, -0.046, 20.511], [3.877, 2.664, 20.317], [9.195, 4.077, 22.188], [5.675, -0.207, 18.604], [2.194, 9.326, 22.191], [5.694, 4.077, 22.19], [5.694, 1.352, 22.385], [7.468, -0.013, 20.478], [5.694, 2.824, 23.773], [7.443, 5.488, 22.672], [2.142, -0.072, 18.54], [0.442, 2.682, 20.205], [7.432, 5.175, 20.509], [2.194, 1.352, 22.383], [9.188, -0.064, 15.083], [3.943, 1.676, 24.198], [3.943, 0.237, 22.674], [5.649, 3.728, 20.109], [7.444, 6.925, 24.2], [2.192, 4.077, 22.189], [2.194, 8.073, 23.773], [6.767, 1.03, 16.633], [5.384, -0.415, 15.321], [0.442, 5.487, 22.671], [5.694, 8.074, 23.774], [0.442, 0.237, 22.673], [2.193, 6.604, 22.381], [3.943, 9.367, 24.149], [0.397, 0.006, 20.459], [5.781, 7.526, 18.688], [2.194, 9.088, 20.043], [9.156, -0.109, 18.424], [7.442, 0.238, 22.674], [3.943, 5.488, 22.672], [5.705, 9.017, 20.112], [6.423, 0.378, 13.198], [0.393, 1.208, 16.493], [2.617, -0.039, 14.556], [6.774, 8.272, 11.924], [2.134, 7.648, 18.487], [3.903, 7.955, 20.261], [8.533, 3.855, 16.102], [7.45, 2.67, 20.278], [9.97, 0.561, 15.858], [2.213, 2.434, 18.391], [7.516, 5.463, 12.552], [3.387, 3.622, 16.023], [4.417, 6.205, 16.695], [4.265, 1.151, 16.709], [5.478, 0.607, 16.257], [7.514, 8.815, 16.432], [5.141, 6.968, 13.531]]}, "run_times": ["melt and quench of 2 cells with the learned potential PET-MAD, 64 runs (161 atoms): 2,412 to 5,776 s each on 4 vCPUs (AMD EPYC, Intel Xeon).", "r²SCAN relaxation, 127 runs (161 atoms): 145 to 1,361 s each on 16 vCPUs (AMD EPYC, Intel Xeon).", "HSE06 single point, 4 runs (161 atoms): 415 to 1,049 s each on 16 vCPUs (AMD EPYC, Intel Xeon)."]}